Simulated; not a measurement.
{"formula": "CuC3N3H4Br", "space_group": "P-1", "property": "Seebeck coefficient against doping and temperature", "of": {"carriers": "holes"}, "method": {"name": "Boltzmann equation at a constant relaxation time, on HSE06's bands with spin–orbit coupling", "program": "The DFT code and BoltzTraP2 26.3.1", "known_error": "In our only tests with gaps over 1 eV in r²SCAN, on three oxides and TiCoSb, whose gaps reach 2.2 eV, it fell short of all 14 measured coefficients, typically by a third. Our tests had bands that were fitted to HSE06's levels at fewer k-points."}, "notes": ["Each mass is that of one parabolic band with as many holes and the same conductivity or Seebeck coefficient.", "While one sign of carrier conducts, the coefficient depends on how the relaxation time changes with energy, and not on its length. The second set of values has scattering in proportion to the density of states, which in doped crystals missed measurements by more, nearly always falling short, and sometimes had the wrong sign.", "Doping only moves the Fermi level in the static crystal's bands, which is crude at 10²¹ per cm³. Phonon drag and polarons are left out, and whether the crystal can be so doped or so heated isn't calculated.", "The remaining notes are on the crystal's structure and ground state.", "r²SCAN binds monovalent Cu in halides too weakly against divalent Cu and the metal, by 0.3 to 0.5 eV for each Cu atom in our tests against measurement. So it makes the real CuCl, CuBr and CuI unstable, and halides with less Cu too stable.", "r²SCAN+rVV10 puts Cu's and Ag's filled d levels too high, so such a compound's gap is typically 0.6 to 1.1 eV too narrow, and can close."], "caution": "Some of these results are doubtful; see the notes after them.", "values": {"net_doping_per_cm3": [1e+18, 1e+19, 1e+20, 1e+21], "seebeck_coefficient_microvolt_per_K": {"300 K": [732, 534, 335, 136], "600 K": [778, 579, 380, 180], "900 K": [805, 606, 408, 208]}, "seebeck_coefficient_with_scattering_by_density_of_states_microvolt_per_K": {"300 K": [712, 513, 315, 121], "600 K": [766, 568, 369, 169], "900 K": [797, 599, 400, 201]}, "seebeck_coefficient_by_axis_microvolt_per_K": {"best conducting": {"300 K": [727, 529, 330, 128], "600 K": [763, 565, 366, 162], "900 K": [787, 589, 390, 188]}, "second": {"300 K": [752, 554, 356, 168], "600 K": [819, 620, 422, 225], "900 K": [842, 644, 445, 246]}, "third": {"300 K": [730, 531, 333, 136], "600 K": [795, 596, 398, 202], "900 K": [838, 640, 442, 246]}}, "conductivity_over_relaxation_time_1e18_per_ohm_m_s": {"300 K": [0.0046, 0.046, 0.45, 3.9], "600 K": [0.0028, 0.028, 0.28, 2.5], "900 K": [0.0019, 0.019, 0.19, 1.7]}, "conductivity_over_relaxation_time_by_axis_1e18_per_ohm_m_s": {"best conducting": {"300 K": [0.011, 0.11, 1.1, 9.2], "600 K": [0.0062, 0.062, 0.61, 5.3], "900 K": [0.0039, 0.039, 0.38, 3.4]}, "second": {"300 K": [0.0026, 0.026, 0.26, 2.3], "600 K": [0.0021, 0.021, 0.21, 2.0], "900 K": [0.0017, 0.017, 0.17, 1.6]}, "third": {"300 K": [0.00036, 0.0036, 0.036, 0.31], "600 K": [0.00023, 0.0023, 0.023, 0.21], "900 K": [0.00018, 0.0018, 0.018, 0.17]}}, "fermi_level_below_the_valence_band_top_eV": {"300 K": [-0.17, -0.11, -0.05, 0.02], "600 K": [-0.39, -0.27, -0.15, -0.02], "900 K": [-0.63, -0.45, -0.27, -0.08]}, "conductivity_mass_in_electron_masses": {"300 K": [6.1, 6.1, 6.2, 7.2], "600 K": [10, 10, 10, 11], "900 K": [15, 15, 15, 16]}, "seebeck_mass_in_electron_masses": {"300 K": [6.3, 6.3, 6.2, 5.3], "600 K": [4.5, 4.5, 4.5, 4.0], "900 K": [3.7, 3.7, 3.7, 3.4]}, "highest_power_factor_over_relaxation_time_1e10_W_per_m_K2_s": {"300 K": 8.2, "600 K": 8.1, "900 K": 7.4}, "doping_at_that_power_factor_per_cm3": {"300 K": 6e+20, "600 K": 8e+20, "900 K": 1e+21}, "seebeck_coefficient_at_that_power_factor_microvolt_per_K": {"300 K": 186, "600 K": 200, "900 K": 208}, "gap_of_these_bands_eV": 3.86}, "structure": {"cell": {"a": 6.063, "b": 6.665, "c": 7.411, "alpha": 83.05, "beta": 71.29, "gamma": 86.72}, "sites": [["Cu", "2i", 0.0165, 0.2598, 0.4766], ["C", "2i", 0.2836, 0.8064, 0.7632], ["C", "2i", 0.3447, 0.1275, 0.6948], ["C", "2i", 0.4446, 0.0528, 0.0899], ["N", "2i", 0.1667, 0.8753, 0.6461], ["N", "2i", 0.2047, 0.0816, 0.6033], ["N", "2i", 0.3982, 0.9595, 0.7964], ["H", "2i", 0.291, 0.6523, 0.8252], ["H", "2i", 0.282, 0.9807, 0.1777], ["H", "2i", 0.4135, 0.2749, 0.6895], ["H", "2i", 0.4101, 0.2125, 0.0547], ["Br", "2i", 0.2244, 0.5438, 0.2511]], "relaxed_in": "r²SCAN+rVV10", "starting_structure": "a measured one from the Crystallography Open Database"}, "ground_state": {"method": "r²SCAN+rVV10", "program": "dft", "energy_above_hull_meV_per_atom": 232, "magnetic_order": "none"}, "notes_on_the_results": {"notes": ["The holes are so heavy that they may hop rather than move in bands, which the calculation assumes.", "HSE06's levels were calculated at every k-point. A rough fit to them, from r²SCAN's bands, served only to choose the first of those k-points.", "The bands have a gap of 3.86 eV, against a gap of 2.50 eV in r²SCAN with spin–orbit coupling.", "Within 0.3 eV of their top, the valence bands have maxima at the zone-boundary point k = (0, 0.5, 0) (one valley), at Γ (one valley, 0.14 eV lower) and at the zone-boundary point k = (0.5, 0, 0) (one valley, 0.27 eV lower). Here k is in the reciprocal axes of the conventional cell. Valleys with a barrier of under 15 meV between them count as one. Where two bands cross, the interpolation can make the crossing look like a valley.", "The sums count the calculated bands' states within 1.2 eV of the band edges, with BoltzTraP2's limit on the Fermi function's argument (fd._FD_XMAX) set to 60. For the second set, our script finds the mean squared velocity at each energy in bins of 0.005 meV, on up to eight randomly shifted k-meshes.", "BoltzTraP2 interpolated the bands from 231 k-points that symmetry leaves distinct, and misses further points near the edges by about 1 meV. As a check, the sums were repeated with those further points in the interpolation, with other random shifts. That changes the given tables of Seebeck coefficients and conductivities by 2% or less, with a coefficient's size taken as at least 86 μV/K and at most 500.", "The values without an axis are for grains of all orientations side by side. In so low a symmetry the axes are the conductivity's principal ones, which are found anew at each doping and temperature. It can conduct under 5% as well along the third as it does at best, so the coefficient there is of little use.", "The highest power factor is sought among the dopings of 10¹⁷ to 10²¹ per cm³ that give the coefficient the carriers' own sign, and leave the Fermi level within 0.5 eV of the gap. At 900 K it is still rising at one of those limits."]}, "run_times": {"this_property": ["r²SCAN single point (24 atoms, 36 k-points): 13 s on 4 vCPUs (AMD EPYC).", "r²SCAN single point (24 atoms, 144 k-points): 15 s on 16 vCPUs (AMD EPYC).", "r²SCAN single point with band energies, 2 runs (24 atoms, 36 k-points): 8 s (bands at 67 k-points) and 13 s (bands at 155 k-points) on 16 vCPUs (AMD EPYC).", "r²SCAN+SOC single point with band energies, 5 runs (24 atoms, 36 k-points): from 15 s (bands at 10 k-points) to 39 s (bands at 69 k-points) on 16 vCPUs, summing to 2.5 min.", "Gaussian-process model of a hybrid's correction to the bands, 4 runs: 2 to 3 s each on 4 vCPUs (Intel Xeon), summing to 9 s.", "HSE06+SOC single point with band energies, 3 runs (24 atoms, 18 k-points, light settings): from 85 s (bands at 12 k-points) to 2.0 min (bands at 18 k-points) on 16 vCPUs (AMD EPYC), summing to 4.9 min.", "HSE06+SOC single point with band energies, 3 runs (24 atoms, 18 k-points, light settings): from 8.8 min (bands at 35 k-points) to 18 min (bands at 121 k-points) on 16 vCPUs (Intel Xeon), summing to 44 min.", "BoltzTraP2, band interpolation and Boltzmann transport, 2 runs (24 atoms, 13 bands): 18 s (231 irreducible k-points) and 21 s (271 irreducible k-points) on 4 vCPUs (AMD EPYC).", "BoltzTraP2, band interpolation and search for valleys (24 atoms, 13 bands, 231 irreducible k-points): 3 s on 4 vCPUs (AMD EPYC).", "Together these used 14 vCPU-hours."]}}